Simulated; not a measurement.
{"film": "amorphous In–Ga–Zn oxide (In:Ga:Zn = 5:1:3)", "defect": "an oxygen vacancy", "method": "Plane-wave PAW DFT in VASP 6.6.1, with the potentials In_d, Ga_d_GW, Zn, O and H, at 450 eV, in a periodic amorphous cell of about 72 metal atoms, made self-consistent at the one k-point (¼, ¼, ¼). Each run begins with a rough one in PBEsol, which in a charged cell gives a BRMIX warning, as it starts from neutral atoms. Every run is a single point at a structure that r²SCAN relaxed in our DFT code, in a cell that a learned potential had quenched. A defect's structure is a minimum from a search about one site. It needn't be the lowest there, nor its charge the stable one. The cell has one defect for about 100 O, and a uniform background cancels any charge. Its O are matched to the perfect film's by the least movement, which also names any vacant site, and a distance from the defect is from the nearest of that site and its H. The O K edge is the absorption of X-rays by one O's 1s electron, in the dipole approximation, as the mean of three polarisations. The cell is made self-consistent, without spin, with a whole 1s electron or half of one taken from that O and from the cell, in the meta-GGA r²SCAN or LAK. With that density held, the empty levels are found at four special k-points. A line's energy is its level, plus the cost in total energy of the whole hole in the same functional, plus one constant for each method, which puts crystalline ZnO's highest peak at 537.6 eV, the median of seven published spectra, which span 1.1 eV. Lines are Gaussians, 1 eV wide at half height, and there are no vibrations or excitations of a second electron. Everything is for 528 to 548 eV. The edge is where the cross-section first reaches 0.25 Mb, the mean energy is weighted by it, and a peak is a maximum that stands out by 3% of the highest. An initial-state shift is the depth of r²SCAN's 1s level with no hole, less the mean in the perfect cell. For that, the levels of the half of the atoms that lie furthest from the defect are aligned with the perfect cell's. The O is the hydroxyl's, or at a vacancy the one within 4 Å whose level the vacancy changes most, up or down. It's compared with the O at the same site of the perfect film. A film's spectrum would be the mean over all its O. The initial-state shifts aren't corrected for the charged defect's periodic images or background. In, Ga and Zn count as bonded to O within 2.65, 2.35 and 2.5 Å, and to H within 2.45, 2.2 and 2.25, and H to O within 1.3.", "film's_making": "The film is modelled by 6 cubic, periodic and stoichiometric cells of 168 atoms, with no surface and no hydrogen of their own. A learned potential cooled each from a melt, at 10 K/ps from 1,900 to 700 K, at no pressure. 2 more of this film's cells were dropped for beginning to crystallise. r²SCAN relaxed the cells to zero pressure, though a cube keeps a shear stress of about 1 GPa, and aged them: it put a vacancy (neutral, and +2) or a proton at each O, or a hydride beside each metal atom, relaxed, undid that and relaxed again, and kept any form that was over 0.04 eV lower with no O–O or metal–metal bond. A wider search can still find lower ones. A sputtered or ALD film isn't made so, and its structure may differ.", "known_errors": "At three sites in r²SCAN with a whole hole, a 3×3×3 mesh in place of the four k-points changed the cross-section by 1% on average, and moved the edge and peaks by at most 0.1 eV, though a faint peak can come or go. No larger cell was tried, and no second code has repeated a spectrum.", "lab_check": "Six measured peaks of crystalline β-Ga₂O₃, In₂O₃ and Mg(OH)₂ were compared with our nearest ones. On the scale that we had fixed beforehand, from the highest peaks of ZnO and MgO, r²SCAN's with a whole hole were 1.0 eV off on average, or 30% of the peaks' spacing, which misses our bar of 15%. That matched different peaks of MgO, so after seeing the spectra we set the scale here on ZnO alone. On it the miss is 0.5 eV (15%) with a whole hole in either functional, which is no fresh test. Half a hole does as well on the oxides, but gives no separate first peak in the hydroxide. The heights weren't checked, and we found no measured spectrum of a film like these or of a defect.", "series": "O K edges: oxygen vacancies in amorphous In–Ga–Zn oxide (In:Ga:Zn = 5:1:3)", "cell": {"name": "cell 5, site 82", "atoms_with_no_defect": "In40 Ga8 Zn24 O96", "side_Å": 12.97, "film's_density_g/cm³": 6.31}, "charge": "+2", "metals_about_the_vacant_site_in_the_perfect_film": "In2Zn2", "atoms_within_4_Å_of_the_defect_or_described_below,_by_their_numbers_in_this_cell,_xyz_in_Å": "the vacant site: 0.00 0.00 0.00; Zn 59: 1.80 -1.58 -0.08; O 106: 0.76 2.03 1.09; In 36: 0.02 2.46 -0.79; Zn 50: -1.58 -1.46 -1.52; In 24: 0.24 0.61 2.66; O 84: -2.69 -0.06 -0.86; O 90: 2.85 -0.06 -0.43; O 145: -1.16 -0.83 2.65; O 113: 0.88 1.67 -2.44; O 102: 1.01 -2.79 1.14; O 73: -1.32 -2.95 -0.25; O 105: -0.58 -0.91 -3.08; O 155: 2.19 -0.19 2.43; In 3: -2.93 1.40 0.55; O 152: -1.76 2.00 2.14; In 27: -1.12 -2.75 1.83; O 162: 1.57 -2.70 -1.75; O 141: -1.96 2.95 -0.85; In 1: 3.22 1.24 1.39; In 26: 2.89 1.75 -1.92", "about_this_form": ["The film doesn't go back once this defect is undone, so its changes include a lasting rearrangement."], "O": "atom 105", "is": "the most changed O within 4 Å", "neighbours_(and_how_many_O_each_metal_has)": "Ga at 1.84 Å (4 O), Zn at 1.94 Å (4 O), Zn at 2.20 Å (5 O), Zn at 2.40 Å (5 O)", "from_the_defect_Å": 3.26, "in_the_perfect_film": "Ga at 1.82 Å (4 O), Zn at 1.94 Å (4 O), Zn at 2.10 Å (5 O)", "moved_from_there_Å": 0.31, "initial-state_shift_in_r²SCAN_eV": -0.15, "of_which_the_change_from_the_perfect_film_eV": 0.38, "absorption_in_the_perfect_film": {"cross-section_in_Mb_at_every_0.5_eV_from_528_eV": {"r²SCAN, whole hole": "0.00 0.00 0.00 0.00 0.02 0.06 0.13 0.22 0.31 0.44 0.61 0.73 0.82 0.94 1.03 0.95 0.79 0.73 0.81 0.85 0.82 0.73 0.67 0.69 0.67 0.57 0.48 0.39 0.34 0.33 0.30 0.29 0.28 0.28 0.28 0.30 0.31 0.31 0.32 0.34 0.37", "r²SCAN, half a hole": "0.00 0.00 0.00 0.02 0.05 0.10 0.16 0.21 0.28 0.42 0.55 0.65 0.76 0.93 1.11 1.03 0.84 0.85 0.98 1.01 0.94 0.89 0.92 0.97 0.89 0.79 0.66 0.53 0.49 0.45 0.40 0.36 0.33 0.32 0.33 0.34 0.34 0.34 0.35 0.39 0.43", "LAK, whole hole": "0.00 0.00 0.00 0.01 0.02 0.07 0.14 0.23 0.32 0.44 0.61 0.73 0.81 0.93 1.01 0.93 0.75 0.71 0.79 0.81 0.77 0.70 0.66 0.67 0.66 0.55 0.46 0.38 0.33 0.31 0.29 0.27 0.27 0.27 0.28 0.30 0.31 0.31 0.32 0.33 0.36"}, "peaks_in_eV_(and_Mb)": {"r²SCAN, whole hole": "535.0 (1.03), 537.5 (0.85)", "r²SCAN, half a hole": "535.1 (1.12), 537.3 (1.02), 539.4 (0.97)", "LAK, whole hole": "535.0 (1.01), 537.4 (0.81)"}, "edge_eV": {"r²SCAN, whole hole": 531.66, "r²SCAN, half a hole": 531.79, "LAK, whole hole": 531.63}, "mean_energy_eV": {"r²SCAN, whole hole": 538.27, "r²SCAN, half a hole": 538.57, "LAK, whole hole": 538.24}}, "absorption_with_the_defect": {"cross-section_in_Mb_at_every_0.5_eV_from_528_eV": {"r²SCAN, whole hole": "0.00 0.00 0.00 0.00 0.01 0.04 0.13 0.25 0.37 0.51 0.68 0.79 0.88 0.96 0.98 0.87 0.82 0.82 0.79 0.84 0.82 0.71 0.59 0.50 0.49 0.48 0.49 0.45 0.39 0.38 0.37 0.35 0.34 0.35 0.35 0.33 0.33 0.33 0.32 0.32 0.36", "r²SCAN, half a hole": "0.00 0.00 0.00 0.01 0.03 0.10 0.18 0.25 0.35 0.49 0.60 0.69 0.82 1.00 1.09 1.05 0.97 0.87 0.93 1.06 1.02 0.90 0.78 0.72 0.68 0.66 0.64 0.56 0.52 0.49 0.45 0.42 0.42 0.42 0.39 0.39 0.40 0.38 0.36 0.39 0.42", "LAK, whole hole": "0.00 0.00 0.00 0.00 0.02 0.06 0.16 0.28 0.39 0.51 0.66 0.77 0.85 0.94 0.96 0.88 0.81 0.76 0.75 0.80 0.78 0.69 0.57 0.49 0.48 0.47 0.46 0.43 0.37 0.36 0.35 0.34 0.33 0.34 0.33 0.32 0.33 0.33 0.32 0.32 0.35"}, "peaks_in_eV_(and_Mb)": {"r²SCAN, whole hole": "534.8 (0.99), 537.7 (0.84)", "r²SCAN, half a hole": "535.0 (1.09), 537.6 (1.06)", "LAK, whole hole": "534.8 (0.97), 537.6 (0.81)"}, "edge_eV": {"r²SCAN, whole hole": 531.5, "r²SCAN, half a hole": 531.49, "LAK, whole hole": 531.35}, "mean_energy_eV": {"r²SCAN, whole hole": 538.29, "r²SCAN, half a hole": 538.57, "LAK, whole hole": 538.25}}, "change_from_the_perfect_film_eV": {"edge": {"r²SCAN, whole hole": -0.17, "r²SCAN, half a hole": -0.31, "LAK, whole hole": -0.28}, "mean energy": {"r²SCAN, whole hole": 0.02, "r²SCAN, half a hole": 0.01, "LAK, whole hole": 0.01}}, "run_times": ["r²SCAN ground state, with core levels and field gradients, in VASP, 2 runs (167 to 168 atoms): 396 to 848 s each on 16 vCPUs (AMD EPYC, Intel Xeon).", "r²SCAN single point with a core hole, and its absorption at that density, in VASP, 2 runs (167 to 168 atoms): 2,459 to 2,747 s each on 16 vCPUs (AMD EPYC, Intel Xeon).", "r²SCAN single point with half a core hole, and its absorption at that density, in VASP, 2 runs (167 to 168 atoms): 1,436 to 2,609 s each on 16 vCPUs (AMD EPYC, Intel Xeon).", "LAK single point with a core hole, and its absorption at that density, in VASP, 2 runs (167 to 168 atoms): 1,442 to 3,304 s each on 16 vCPUs (AMD EPYC).", "LAK ground state, with core levels and field gradients, in VASP, 2 runs (167 to 168 atoms): 760 to 815 s each on 16 vCPUs (AMD EPYC)."]}